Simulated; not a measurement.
{"formula": "Mg2MnO4", "space_group": "P4_122", "property": "piezoelectric response", "method": {"name": "r²SCAN+U (U = 1.7 eV on Mn), from the Berry phases and stresses of strained cells, the Born charges and the vibrations at Γ, at 0 K, with those charges from Berry phases, and with the electronic permittivity in HSE06, in its magnetic order", "program": "dft", "known_error": "In our tests of r²SCAN on three crystals like wurtzite, d₃₃ was 2 to 20% from the measured one, and a soft crystal's coefficients, or those whose electrons' and atoms' parts largely cancel, can be much further off; none of those tests was on a magnet."}, "notes": ["Perturbation theory here doesn't take r²SCAN with spin, so the electronic permittivity, on which k² and g rest in part, is HSE06's. In our tests HSE06's electronic permittivity was 5% below the measured one in MnO, and 7 to 25% below PBEsol+U's in four oxides.", "The coefficients are the independent ones of one domain, in Voigt's notation, with x along a and y in the plane of a and b. e is for a held strain, and d for a free crystal. Both change sign in the inverted crystal.", "The remaining notes are on the crystal's structure and ground state.", "In our tests on oxides, the gap in r²SCAN with a U missed measured ones by 0.5 eV on average, and was about as often too wide as too narrow.", "r²SCAN+U can choose the wrong magnetic order, or give one to a crystal that really has none."], "caution": "Some of these results are doubtful; see the notes after them.", "values": {"largest_longitudinal_e_C_per_m2": 0.0, "largest_longitudinal_d_pC_per_N": 0.0, "largest_shear_d_pC_per_N": 0.3, "size_of_hydrostatic_d_pC_per_N": 0.0, "largest_longitudinal_g_mV_m_per_N": 0.0, "largest_thickness_coupling_k2_percent": 0.0, "largest_shear_thickness_coupling_k2_percent": 0.0, "largest_clamped_film_e31f_C_per_m2": 0.03, "largest_harvesting_figure_GPa": 0.01, "e_C_per_m2": {"e14": -0.03}, "d_pC_per_N": {"d14": -0.2}, "elastic_constants_GPa": {"C11": 292, "C12": 80.5, "C13": 133, "C33": 221, "C44": 108, "C66": 56.4}}, "structure": {"cell": {"a": 5.904, "c": 8.231}, "sites": [["Mg", "4a", 0, 0.2527, 0], ["Mg", "4c", 0.2496, 0.2496, 0.375], ["Mn", "4b", 0.5, 0.2506, 0], ["O", "8d", 0.0334, 0.2684, 0.7495], ["O", "8d", 0.2657, 0.4827, 0.9817]], "relaxed_in": "r²SCAN+U (U = 1.7 eV on Mn)", "starting_structure": "a guess, made by putting other elements into another crystal's structure, and relaxing or resizing it with learned potentials"}, "ground_state": {"method": "r²SCAN+U", "program": "dft", "energy_above_hull_meV_per_atom": 0, "magnetic_order": "ferromagnetic", "kind_of_order_is_decided_in_this_method": false}, "notes_on_the_results": {"notes": ["Its symmetry allows a shear response alone, and no longitudinal one. Of e₁₄, 0.00 comes from the electrons with the atoms held, and −0.03 from the atoms' shifts.", "A plate's most nearly longitudinal thickness vibration has a coupling k² of under 0.1%, however the plate is cut. A shear thickness vibration's k² is under 0.1% in any cut.", "In a film that its substrate holds in the plane, the transverse coefficient e₃₁,f, which is the charge on its faces for a stretch in the plane, is up to 0.03 C/m² in size, with the film's normal along (x, y, z) = (0.37, 0.93, 0.10). The harvesting figure e₃₁,f²/ε is under 0.1 GPa.", "The largest shear coefficient of any cut is 0.3 pC/N in size, with the field along any direction normal to c, and the shear in the plane normal to the field. The crystal isn't polar, so an equal pressure on all sides gives no polarisation.", "No total e here reaches 0.1 C/m², and two programs' values can differ by 0.02 C/m², so e and the figures that follow from it are rough.", "For comparison, the crystal was relaxed again and calculated wholly in PBEsol, with a U of 3.9 eV on Mn. Its volume there is 0.6% larger. Its gap on the k-mesh is then 2.22 eV. That gives a largest longitudinal e of 0.00 C/m² and d of 0.0 pC/N. That relaxation, and any run in PBEsol with phonons or Berry phases, count in this record's times, but not in its values.", "The remaining notes are on the crystal's structure and ground state.", "The magnetic order is undecided, since the lowest states are too close to rank with confidence.", "The gap depends on the order: in r²SCAN+U and on the same k-points, another state, with opposed spins and no net moment, has a gap that is 0.23 eV wider."]}, "run_times": {"this_property": ["r²SCAN+U finite-difference Γ-point phonons with their ground state (28 atoms, 64 k-points, spin-polarised): 10 min on 16 vCPUs (Intel Xeon).", "r²SCAN+U single point with Berry-phase polarisation, 26 runs (28 atoms, spin-polarised): from 20 s to 1.7 min (both of those: 100 k-points) on 16 vCPUs, summing to 23 min.", "r²SCAN+U single point with Berry-phase polarisation (28 atoms, 75 k-points, spin-polarised): 61 s on 4 vCPUs (Intel Xeon).", "HSE06 single point (28 atoms, 3×3×3 k-mesh, spin-polarised): 79 s on 16 vCPUs (Intel Xeon).", "HSE06 DFPT permittivity and Born charges with their ground state (28 atoms, 3×3×3 k-mesh, further k-points of its own for the field's response, spin-polarised): 4.4 min on 32 vCPUs (Intel Xeon).", "PBEsol+U single point, 2 runs (28 atoms, spin-polarised): 16 s (36 k-points) and 42 s (150 k-points) on 4 vCPUs (AMD EPYC).", "PBEsol+U relaxation (28 atoms, 36 k-points, spin-polarised, 5 steps): 15 s on 16 vCPUs (AMD EPYC).", "PBEsol+U single point with band energies, 3 runs (28 atoms, 150 k-points, spin-polarised): from 21 s (bands at 18 k-points) to 34 s (bands at 64 k-points) on 16 vCPUs (AMD EPYC), summing to 88 s.", "PBEsol+U DFPT Γ-point phonons, permittivity and Born charges with their ground state (28 atoms, 64 k-points, further k-points of its own for the field's response, spin-polarised): 5.3 min on 16 vCPUs (Intel Xeon).", "PBEsol+U single point with Berry-phase polarisation, 3 runs (28 atoms, 75 k-points, spin-polarised): 36 to 52 s each on 4 vCPUs (Intel Xeon), summing to 2.3 min.", "PBEsol+U single point with Berry-phase polarisation, 2 runs (28 atoms, 75 k-points, spin-polarised): 15 to 18 s each on 16 vCPUs (Intel Xeon).", "Together these used 14 vCPU-hours."]}}